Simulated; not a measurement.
{"formula": "Pb2CeMnO6", "space_group": "C2/m", "property": "orbital make-up of the electronic states", "method": {"name": "r²SCAN+U (U = 1 eV on Ce and 1.7 eV on Mn), with Löwdin's projections of the states", "program": "dft", "known_error": "We haven't tested it with a U on an f shell, and without a U another choice of orbitals often changes a share by 10 to 60% of itself, and typically moves a centre by 0.1 eV, or by 0.3 for an early metal's d and 0.7 for a metal's p."}, "notes": ["The DFT code projects the states on free atoms' orbitals, made orthogonal by Löwdin's method, and our own script averages over energy, so counts and shares are approximate.", "A shell's centre is the mean energy of the middle 80% of its filled states, over all its element's atoms, and its marks are the means around their 10% and 90% points. Its count includes its share of the bonds, so a formally empty shell has one too.", "What a shell has below the lowest energy that is counted, as in the 2s bands of N, O and F, is left out, so its count can be short.", "Energies are from the valence-band top, and states are counted down to −12 eV, or −17 for Pb 6s. A shell may have gaps between its marks, so its centre is a mean and needn't be a level. Weight in a distant band can pull a mark far out, and the centre too.", "The U lowers the filled states of the shell that it acts on and raises the empty ones, so these figures depend on its size.", "The shares of the highest filled and the lowest empty state are means over any states that are degenerate with them. Those within 0.3 eV can differ, since a flatter band nearby can outweigh that state.", "The rest of the states lies in shells that aren't named, such as most elements' outer s, or in no orbital, as between the atoms. Most metals' empty p shells aren't projected on, so their neighbours' counts and shares take in part of that weight.", "The d shell of Ce is wide enough to take in part of the neighbours' states, so its weight in the filled states can be too high.", "These states are calculated without spin–orbit coupling, which would split Ce 4f and Pb 6p.", "The remaining notes are on the crystal's structure and ground state.", "In our tests on oxides, the gap in r²SCAN with a U missed measured ones by 0.5 eV on average, and was about as often too wide as too narrow.", "r²SCAN+U can choose the wrong magnetic order, or give one to a crystal that really has none."], "values": {"filled_shells": {"Pb 6s": {"electrons_per_atom": 1.8, "centre_eV": -5.96, "lower_mark_eV": -7.7, "upper_mark_eV": -0.8}, "Pb 6p": {"electrons_per_atom": 0.9, "centre_eV": -3.14, "lower_mark_eV": -5.0, "upper_mark_eV": -1.4}, "Ce 5d": {"electrons_per_atom": 1.5, "centre_eV": -3.84, "lower_mark_eV": -7.0, "upper_mark_eV": -1.6}, "Ce 4f": {"electrons_per_atom": 0.9, "centre_eV": -1.98, "lower_mark_eV": -3.7, "upper_mark_eV": -0.9}, "Mn 3d": {"electrons_per_atom": 4.8, "centre_eV": -4.13, "lower_mark_eV": -5.5, "upper_mark_eV": -1.6}, "O 2p": {"electrons_per_atom": 4.8, "centre_eV": -2.56, "lower_mark_eV": -5.0, "upper_mark_eV": -0.9}}, "shares_within_0.3_eV_of_the_valence_band_top_percent": {"O 2p": 73, "Pb 6s": 18, "Mn 3d": 3, "Pb 6p": 2, "Ce 4f": 2, "Ce 5d": 1, "the rest": 2}, "shares_within_0.3_eV_of_the_conduction_band_bottom_percent": {"Ce 4f": 85, "Mn 3d": 7, "O 2p": 4, "Pb 6p": 1, "the rest": 1}, "shares_of_the_highest_filled_state_percent": {"O 2p": 78, "Pb 6s": 17, "Ce 4f": 2, "Pb 6p": 1, "the rest": 2}, "shares_of_the_lowest_empty_state_percent": {"Ce 4f": 67, "Mn 3d": 20, "O 2p": 8, "Ce 5d": 1, "the rest": 3}}, "structure": {"cell": {"a": 9.741, "b": 5.729, "c": 5.949, "beta": 124.26}, "sites": [["Pb", "4i", 0.2396, 0, 0.7086], ["Ce", "2a", 0, 0, 0], ["Mn", "2d", 0, 0.5, 0.5], ["O", "4i", 0.2689, 0, 0.2145], ["O", "8j", 0.0435, 0.264, 0.3189]], "relaxed_in": "r²SCAN+U (U = 1 eV on Ce and 1.7 eV on Mn)", "starting_structure": "a calculated one from the Alexandria database"}, "ground_state": {"method": "r²SCAN+U", "program": "dft", "energy_above_hull_meV_per_atom": 119, "magnetic_order": "antiferromagnetic"}, "run_times": {"this_property": ["r²SCAN+U single point with density of states (20 atoms, 75 k-points, 726-point k-mesh for the density of states, spin-polarised): 2.5 min on 16 vCPUs (Intel Xeon)."]}}